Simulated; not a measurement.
{"formula": "Sc8Rh", "space_group": "I4/mmm", "property": "Bader charges", "method": {"name": "r²SCAN, with Bader's analysis of the density", "program": "our DFT code", "known_error": "In our tests on over 100 crystals, our DFT code's and VASP's mean charges of an element differed by 0.01 e in the median, and by about 0.3 e at most, in perchlorates, where our DFT code's match a calculation with all the electrons."}, "notes": ["A Bader charge is not an oxidation state: in a salt it's usually smaller, and in an alloy it also counts how the atoms share the space.", "Our own script averages the atoms' charges, and gives any maximum of the density on a bond between two like atoms of a non-metal or metalloid to those atoms.", "Electrons between the atoms, as in an electride, count as an atom's unless the density has a maximum there."], "caution": "Some of these results are doubtful; see the notes after them.", "values": {"mean_charges_e": {"Sc": null, "Rh": -3.23}, "mean_basin_volumes_Å3": {"Sc": 19.8, "Rh": 37.5}, "electrons_outside_the_atoms_per_formula_unit": null}, "structure": {"cell": {"a": 10.81, "c": 3.534}, "sites": [["Sc", "8h", 0.3544, 0.3544, 0], ["Sc", "8i", 0.3369, 0, 0], ["Rh", "2a", 0, 0, 0]], "relaxed_in": "r²SCAN", "starting_structure": "a calculated one from the Alexandria database"}, "ground_state": {"method": "r²SCAN", "program": "our DFT code", "energy_above_hull_meV_per_atom": 120, "magnetic_order": "ferrimagnetic", "kind_of_order_is_decided_in_this_method": false}, "notes_on_the_results": {"notes": ["The density has maxima away from the nuclei, whose 1.28 electrons per formula unit belong to no atom.", "Some are so faint that a small change of the density could remove them. Sc has +0.56 e with them and about +0.40 without, so its charge is not settled.", "The basins leave out 5% of the cell, where the density is under 0.001 electrons per bohr³ or belongs to no atom.", "The remaining notes are on the crystal's structure and ground state.", "The magnetic order is undecided, since the lowest states are too close to rank with confidence. DFT often gives a metal weak moments that the real one lacks, so this one's may not be real."]}, "run_times": {"this_property": ["Our DFT code, r²SCAN single point with Bader charges (9 atoms, 648 k-points, spin-polarised): 35 s on 16 vCPUs (AMD EPYC)."]}}